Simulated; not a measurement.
{"formula": "Bi3Ni18AsS16", "space_group": "I4/mmm", "property": "plasma frequency and Fermi velocity", "method": {"name": "r²SCAN", "program": "The DFT code and BoltzTraP2 26.3.1", "known_error": "In our tests on 28 metals, its plasma frequencies missed the measured ones by 13% in the median and were mostly too high, most of all in the magnets Fe and FeSn, at 1.7 and 2.6 times the measured."}, "notes": ["BoltzTraP2 interpolated the bands from 641 irreducible k-points. The sums over the Fermi surface are at 300 K, without spin–orbit coupling. The plasma frequency is Drude's, unscreened. All electrons are taken to have one mean free path λ, which isn't calculated. Correlations that make electrons heavier are left out."], "structure": {"cell": {"a": 10.212, "c": 10.751}, "sites": [["Bi", "2a", 0, 0, 0], ["Bi", "4d", 0, 0.5, 0.25], ["Ni", "4c", 0, 0.5, 0], ["Ni", "16m", 0.1445, 0.1445, 0.3788], ["Ni", "16m", 0.1714, 0.1714, 0.1256], ["As", "2b", 0, 0, 0.5], ["S", "16l", 0.1632, 0.3479, 0], ["S", "16n", 0, 0.2269, 0.2412]], "relaxed_in": "r²SCAN", "starting_structure": "a measured one from the Crystallography Open Database"}, "values": {"plasma_frequency_eV": 1.74, "rms_fermi_velocity_1e5_m_per_s": 2.55, "resistivity_times_mean_free_path_1e-16_ohm_m2": 46.6, "lowest_plasma_frequency_eV": 1.46, "highest_plasma_frequency_eV": 2.19, "resistivity_times_mean_free_path_along_best_axis_1e-16_ohm_m2": 29.9, "resistivity_times_mean_free_path_along_worst_axis_1e-16_ohm_m2": 64.6}, "ground_state": {"method": "r²SCAN", "program": "dft", "energy_above_hull_meV_per_atom": 17, "magnetic_order": "none"}, "notes_on_the_results": {"notes": ["The plasma frequency is 1.46 eV in the ab plane and 2.19 along c, with a root mean square of 1.74. On their own k-mesh, these sums have 0.26 states per eV and atom at the Fermi level.", "The resistivity times λ is 64.6 × 10⁻¹⁶ Ω m² in the ab plane and 29.9 along c, with a harmonic mean of 46.6."]}, "run_times": {"this_property": ["r²SCAN single point with band energies, 10 runs (38 atoms, 96 k-points): from 21 s (bands at 18 k-points) to 3.0 min (bands at 320 k-points) on 16 vCPUs (AMD EPYC), summing to 20 min.", "BoltzTraP2, band interpolation and Boltzmann transport, 5 runs (38 atoms, 13 bands): from 3 s (46 irreducible k-points) to 8 s (641 irreducible k-points) on 4 vCPUs (Intel Xeon), summing to 22 s.", "Together these used 5.5 vCPU-hours."]}}